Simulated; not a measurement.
{"property": "energy of a planar fault", "host": "BeO", "host_structure": "wurtzite", "fault": "I1 stacking fault on (0 0 0 1)", "condition": "+2% of biaxial strain", "series": ["The I1 stacking fault on (0 0 0 1) in wurtzite BeO, by biaxial strain"], "definition": "The energy is the excess over the perfect crystal, for each unit of the fault's area. The strain lies in the fault's plane, and the crystal is free along the normal.", "method": "r²SCAN, with plane waves and PAW, in a periodic cell of 46 atoms with no vacuum, and one fault in its 50 Å. The stacking defines the structure, so none was searched for. The atoms and the cell relaxed along the normal, keeping the threefold symmetry. The plane waves faded out smoothly about a cutoff of 540 eV, with Gaussian smearing of 0.01 eV, and energies are taken to zero width. It was relaxed on 10×10×1 (generalised) k-points, and its energy is on 17×17×1 (generalised). The DFT code's search for lower electronic states ran on each final structure, and included magnetic ones. HSE06, PBEsol and LDA repeated it as single points on r²SCAN's structures, at 510, 510 and 510 eV. The structures were scaled by 1.000 for PBEsol and 0.990 for LDA, which brings the pure host to that functional's own volume. HSE06 took the coarser mesh, and its energies add r²SCAN's change from that to the finer one. TASK gave band edges alone. There is no spin–orbit coupling, and no vibration or temperature. Neighbours are listed out to 2.00 Å, or to 1.22 times the nearest one's distance if that is more.", "known_errors": "Against measured intrinsic, I2 and single Shockley faults in 20 semiconductors, the median error was 10% (6 mJ/m²) in r²SCAN, 11% in HSE06, 18% in PBEsol and 29% in LDA. r²SCAN missed by a factor of 1.7 to 4.6 in ZnO, where it was low, and in GaN, InN, BeO, ZnS and ZnSe, where it was high. Other stackings' energies weren't checked. Cells half as long again moved 14 faults' energies by 1.2 mJ/m² (0.5%) on average, and at most by 9 (2.5%). The effect of strain or of carriers hasn't been checked against measurements.", "fault_energy_mJ_per_m2": {"r2SCAN": 49.0, "HSE06": 56.0, "PBEsol": 46.2, "LDA": 44.0}, "agreement": "The methods agree on the sign. They span 12, or 25% of their mean size.", "band_edges": {"about": "These are one-electron levels of the repeated cell, with no exciton. Each shift is from the perfect crystal's edge, aligned by the atoms' potentials midway between faults, and a narrowing over the gap means that the bands overlap. r²SCAN looked for the edges at the crystal's valleys and along lines of the plane's zone, and the other functionals took its best k-points, which are in the cell's first two reciprocal vectors. A share is a level's within 5 Å of a fault's middle, where 17% of the atoms lie. A level that the fault binds weakly or repels depends on the faults' spacing, and on the field that their steps of potential leave between them. A shift away from the gap comes from the repetition, and a lone fault has none. Against 12 measured falls of an exciton's energy at stacking faults, HSE06's narrowing had a median error of 23% (0.03 eV). It was within 15% for six of seven faults in 4H-SiC and 78% too large for the (4,1) fault, and 31 to 52% too small in GaN, ZnO and GaAs. Other boundaries' levels weren't checked. Cells half as long again moved five narrowings by 0.02 eV (14%) on average, and more than doubled 3C-SiC's, which is polar.", "HSE06": {"perfect_gap_eV": 9.124, "narrowing_eV": 0.031, "last_filled_level": {"shift_eV": 0.009, "share_near_a_fault": 0.19, "k_in_the_plane": [0.0, 0.0]}, "first_empty_level": {"shift_eV": -0.022, "share_near_a_fault": 0.25, "k_in_the_plane": [0.0, 0.0]}}, "r2SCAN": {"perfect_gap_eV": 8.113, "narrowing_eV": 0.031, "last_filled_level": {"shift_eV": 0.01, "share_near_a_fault": 0.2, "k_in_the_plane": [0.0, 0.0]}, "first_empty_level": {"shift_eV": -0.021, "share_near_a_fault": 0.24, "k_in_the_plane": [0.0, 0.0]}}, "TASK": {"perfect_gap_eV": 9.482, "narrowing_eV": 0.039, "last_filled_level": {"shift_eV": 0.012, "share_near_a_fault": 0.19, "k_in_the_plane": [0.0, 0.0]}, "first_empty_level": {"shift_eV": -0.026, "share_near_a_fault": 0.26, "k_in_the_plane": [0.0, 0.0]}}, "agreement_on_the_narrowing": "The methods agree on the sign. They span 0.008, or 24% of their mean size."}, "rise_in_an_electron's_potential_energy_across_the_fault_towards_the_cation_face_eV": {"r2SCAN": -0.166, "HSE06": -0.166, "PBEsol": -0.168, "LDA": -0.169}, "at_the_fault_r2SCAN": {"energy_for_each_cell_of_the_plane_meV": 19.9, "area_of_that_cell_ang2": 6.52, "on_the_coarser_mesh_mJ_per_m2": 49.0, "expansion_along_the_normal_ang": 0.008, "layers_by_cubic_or_hexagonal_stacking": "hhhhhhhhhhhchhhhhhhhhhh", "nearest_inequivalent_atoms": [{"element": "Be", "height_ang": -5.17, "stacking": "hexagonal", "neighbours_ang": "1 O at 1.648, 3 O at 1.668", "bader_charge_e": 1.76}, {"element": "O", "height_ang": -3.52, "stacking": "hexagonal", "neighbours_ang": "1 Be at 1.648, 3 Be at 1.668", "bader_charge_e": -1.76}, {"element": "Be", "height_ang": -3.0, "stacking": "hexagonal", "neighbours_ang": "1 O at 1.648, 3 O at 1.668", "bader_charge_e": 1.76}, {"element": "O", "height_ang": -1.35, "stacking": "hexagonal", "neighbours_ang": "1 Be at 1.648, 3 Be at 1.667", "bader_charge_e": -1.76}, {"element": "Be", "height_ang": -0.83, "stacking": "cubic", "neighbours_ang": "1 O at 1.654, 3 O at 1.667", "bader_charge_e": 1.76}, {"element": "O", "height_ang": 0.82, "stacking": "cubic", "neighbours_ang": "1 Be at 1.654, 3 Be at 1.670", "bader_charge_e": -1.76}, {"element": "Be", "height_ang": 1.35, "stacking": "hexagonal", "neighbours_ang": "1 O at 1.647, 3 O at 1.670", "bader_charge_e": 1.76}, {"element": "O", "height_ang": 3.0, "stacking": "hexagonal", "neighbours_ang": "1 Be at 1.647, 3 Be at 1.668", "bader_charge_e": -1.76}, {"element": "Be", "height_ang": 3.52, "stacking": "hexagonal", "neighbours_ang": "1 O at 1.648, 3 O at 1.668", "bader_charge_e": 1.76}, {"element": "O", "height_ang": 5.17, "stacking": "hexagonal", "neighbours_ang": "1 Be at 1.648, 3 Be at 1.668", "bader_charge_e": -1.76}]}, "perfect_crystal_r2SCAN": {"space_group": "P6_3mc (186)", "unstrained_cell_to_which_the_indices_refer": {"a_ang": 2.691, "b_ang": 2.691, "c_ang": 4.371, "alpha": 90.0, "beta": 90.0, "gamma": 120.0}, "bulk_modulus_at_fixed_shape_and_sites_GPa": 225, "unstrained_gap_eV": 8.56, "stress_xx_yy_zz_GPa_tension_positive": [10.2, 10.2, 0.0], "atoms": [{"element": "O", "neighbours_ang": "1 Be at 1.649, 3 Be at 1.668", "bader_charge_e": -1.76}, {"element": "Be", "neighbours_ang": "1 O at 1.649, 3 O at 1.668", "bader_charge_e": 1.76}]}, "structure_r2SCAN": {"space_group": "R3m (160)", "cell_ang": [[2.745, 0.0, 0.0], [1.372, 2.377, 0.0], [-1.372, 0.792, 49.911]], "atoms_ang": ["Be 0.000 0.000 -0.004", "O 1.372 2.377 1.645", "Be 1.372 0.792 2.166", "O 1.372 0.792 3.814", "Be 1.372 2.377 4.336", "O 1.372 2.377 5.984", "Be 1.372 0.792 6.505", "O 1.372 0.792 8.154", "Be 1.372 2.377 8.675", "O 1.372 2.377 10.324", "Be 1.372 0.792 10.845", "O 1.372 0.792 12.493", "Be 1.372 2.377 13.015", "O 1.372 2.377 14.663", "Be 1.372 0.792 15.184", "O 1.372 0.792 16.833", "Be 1.372 2.377 17.354", "O 1.372 2.377 19.002", "Be 1.372 0.792 19.524", "O 1.372 0.792 21.172", "Be 1.372 2.377 21.694", "O 1.372 2.377 23.342", "Be 1.372 0.792 23.860", "O 1.372 0.792 25.515", "Be 0.000 1.585 26.042", "O 0.000 1.585 27.689", "Be 1.372 0.792 28.210", "O 1.372 0.792 29.859", "Be 0.000 1.585 30.380", "O 0.000 1.585 32.028", "Be 1.372 0.792 32.550", "O 1.372 0.792 34.198", "Be 0.000 1.585 34.719", "O 0.000 1.585 36.368", "Be 1.372 0.792 36.889", "O 1.372 0.792 38.537", "Be 0.000 1.585 39.059", "O 0.000 1.585 40.707", "Be 1.372 0.792 41.228", "O 1.372 0.792 42.877", "Be 0.000 1.585 43.398", "O 0.000 1.585 45.046", "Be 1.372 0.792 45.568", "O 1.372 0.792 47.216", "Be 0.000 1.585 47.737", "O 0.000 1.585 49.386"]}, "run_times": ["r²SCAN relaxation of the perfect crystal, in the DFT code (4 atoms): 10 s on 8 vCPUs (AMD EPYC).", "r²SCAN relaxation of a fault, with single points of it and of the perfect crystal, in the DFT code (46 atoms): 177 s on 16 vCPUs (Intel Xeon 6975P-C).", "HSE06 single points on r²SCAN's structures, in the DFT code (46 atoms): 585 s on 16 vCPUs (AMD EPYC 9755).", "PBEsol search for the perfect crystal's volume, in the DFT code (4 atoms): 4 s on 8 vCPUs (AMD EPYC).", "PBEsol single points on r²SCAN's structures, in the DFT code (46 atoms): 135 s on 16 vCPUs (AMD EPYC 9755).", "LDA search for the perfect crystal's volume, in the DFT code (4 atoms): 4 s on 8 vCPUs (AMD EPYC).", "LDA single points on r²SCAN's structures, in the DFT code (46 atoms): 98 s on 16 vCPUs (Intel Xeon).", "TASK single points on r²SCAN's structures, in the DFT code (46 atoms): 128 s on 16 vCPUs (Intel Xeon)."]}